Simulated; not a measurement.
{"formula": "In2SiTe6", "space_group": "C2/c", "property": "electronic permittivity and Born charges", "method": {"name": "HSE06 perturbation theory, with the ions held, on the structure from r²SCAN+rVV10", "program": "dft", "known_error": "In our tests of HSE06 on 19 crystals without moments, the electronic permittivity was typically 2% from the measured one, and at worst 35% too low."}, "notes": ["The indices and the reflectance, at normal incidence, hold well below the gap and above the vibrations, and the polarisability is by Clausius and Mossotti's relation. A single permittivity is a mean over directions, and the single index and the reflectance follow from the mean electronic permittivity. The principal indices are listed lowest first, and the birefringence is their spread.", "Tensors have x along a and y in the plane of a and b, and a Born tensor is that of the atom at its site's listed position, with a row for each direction of the field. An element's sites are numbered in the structure's order.", "The structure's stability wasn't tested in HSE06.", "The values leave out spin–orbit coupling.", "The remaining notes are on the crystal's structure and ground state.", "Without spin–orbit coupling, a narrow gap in r²SCAN+rVV10 of a compound of Sb, Te, Hg or Tl can be too wide as well as too narrow."], "caution": "Some of these results are doubtful; see the notes after them.", "values": {"electronic_permittivity": 9.41, "refractive_index": 3.07, "principal_refractive_indices": [2.691, 2.983, 3.478], "birefringence": 0.787, "reflectance_below_the_gap": 0.258, "electronic_polarisability_Å3_per_formula_unit": 59.3, "electronic_permittivity_tensor": [[11.8, 0, 1.25], [0, 8.9, 0], [1.25, 0, 7.58]], "born_charges_e": [{"site": "In", "mean": 3.44, "tensor": [[3.57, 0.48, 0.39], [0.56, 3.52, 0.1], [0.31, 0.71, 3.21]]}, {"site": "Si", "mean": 2.32, "tensor": [[2.96, 0, 0.58], [0, 1.67, 0], [1.18, 0, 2.32]]}, {"site": "Te1", "mean": -1.28, "tensor": [[-1.37, -0.27, 0.13], [-0.28, -1.07, 0.69], [0.27, 1.01, -1.41]]}, {"site": "Te2", "mean": -1.54, "tensor": [[-1.69, -0.36, -0.5], [0.31, -1.31, -0.37], [-0.64, -0.35, -1.62]]}, {"site": "Te3", "mean": -1.77, "tensor": [[-1.99, 0.52, -0.31], [0.03, -1.97, -0.21], [-0.54, -0.13, -1.35]]}]}, "structure": {"cell": {"a": 14.443, "b": 13.698, "c": 7.858, "beta": 119.9}, "sites": [["In", "8f", 0.2024, 0.1084, 0.4513], ["Si", "4e", 0, 0.356, 0.25], ["Te", "8f", 0.0827, 0.0578, 0.6365], ["Te", "8f", 0.1176, 0.4469, 0.5633], ["Te", "8f", 0.1325, 0.2655, 0.1828]], "relaxed_in": "r²SCAN+rVV10", "starting_structure": "a calculated one from the Alexandria database"}, "ground_state": {"method": "r²SCAN+rVV10", "program": "dft", "energy_above_hull_meV_per_atom": 121, "magnetic_order": "none"}, "notes_on_the_results": {"notes": ["Where the gap without exact exchange is narrow or closed, as it is here, HSE06's electronic permittivity can be far off."]}, "run_times": {"this_property": ["HSE06 single point (18 atoms, 18 k-points): 52 s on 16 vCPUs (Intel Xeon).", "HSE06 DFPT permittivity and Born charges with their ground state (18 atoms, 18 k-points, further k-points of its own for the field's response): 37 min on 32 vCPUs (Intel Xeon).", "Together these used 20 vCPU-hours."]}}